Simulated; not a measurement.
{"formula": "Ba2SrO3", "space_group": "P-3m1", "property": "phonon spectrum", "method": {"name": "harmonic phonons by finite displacements in r²SCAN", "program": "The DFT code for the forces and phonopy 4.13 for the interpolation, with our own scripts for the force constants and sums", "known_error": "In our tests of r²SCAN on insulators without moments, the highest optical frequency at Γ, without any longitudinal shift, was typically 1.3% from the measured one (91 crystals) and the entropy at 298 K 1.2% (62), with nine in ten within about 6 and 4%, but one soft polar mode was 30% too low."}, "notes": ["The force constants are from frozen waves at 8 distinct wavevectors, on a superlattice that is at least 15 Å across.", "The LO–TO splitting is from Born charges and ε∞ found by perturbation theory with r²SCAN.", "The optical frequencies at Γ are without the shift of the longitudinal modes.", "The sums over the modes are given whether or not the crystal survives to each temperature, and leave out anharmonicity and thermal expansion.", "An instability between the calculated wavevectors could be missed, as could a weak one to a uniform strain.", "The Debye temperature is that of a Debye spectrum with the same mean frequency, and can lie far from the usual one, which rests on the sound waves.", "The dispersion's lines are in the reciprocal axes of the conventional cell, and run from Γ up to the wave that doubles the primitive cell. A point with * is interpolated, which is least sure for the lowest branches, and can make a real mode imaginary. At ζ = 0 the longitudinal modes have their shift for that direction.", "The remaining notes are on the crystal's structure and ground state.", "The gap in r²SCAN is typically 20 to 30% too narrow, by our tests."], "structure": {"cell": {"a": 3.822, "c": 9.419}, "sites": [["Ba", "2d", "1/3", "2/3", 0.3265], ["Sr", "1a", 0, 0, 0], ["O", "1b", 0, 0, 0.5], ["O", "2d", "1/3", "2/3", 0.8467]], "relaxed_in": "r²SCAN", "starting_structure": "a calculated one from the Open Quantum Materials Database"}, "values": {"has_imaginary_modes": false, "highest_frequency_cm-1": 427, "optical_frequencies_at_gamma_cm-1": [58, 58, 72, 72, 138, 140, 140, 143, 171, 209, 209, 220, 220, 407, 414], "highest_longitudinal_frequency_at_gamma_cm-1": 427, "frequencies_at_zone_boundary_cm-1": {"A": [40, 40, 44, 44, 75, 75, 79, 91, 158, 158, 177, 177, 184, 234, 234, 403, 421, 425], "L": [67, 68, 77, 93, 106, 123, 135, 148, 169, 175, 183, 203, 231, 234, 241, 265, 299, 400], "M": [72, 73, 80, 82, 106, 108, 148, 152, 157, 164, 180, 212, 216, 221, 224, 270, 367, 368]}, "dispersion_cm-1": {"(ζ, 0, 0)": {"ζ = 0": [0, 0, 0, 58, 58, 72, 75, 138, 140, 143, 171, 208, 209, 220, 220, 407, 414, 422], "ζ = 1/8*": [32, 32, 59, 60, 71, 79, 87, 140, 151, 152, 170, 201, 202, 218, 222, 390, 396, 419], "ζ = 1/4": [54, 55, 67, 91, 91, 101, 112, 140, 159, 171, 190, 193, 198, 207, 226, 337, 371, 408], "ζ = 3/8*": [67, 70, 72, 91, 102, 109, 140, 147, 166, 168, 185, 204, 207, 216, 228, 281, 360, 388], "ζ = 1/2": [72, 73, 80, 82, 106, 108, 148, 152, 157, 164, 180, 212, 216, 221, 224, 270, 367, 368]}, "(ζ, ζ, 0)": {"ζ = 0": [0, 0, 0, 58, 58, 72, 75, 138, 140, 143, 171, 208, 209, 220, 220, 407, 414, 422], "ζ = 1/6*": [55, 69, 76, 93, 98, 105, 118, 142, 157, 179, 188, 198, 199, 216, 225, 340, 341, 401], "ζ = 1/4": [68, 83, 89, 104, 109, 125, 136, 151, 152, 183, 200, 202, 215, 229, 247, 300, 312, 371], "ζ = 1/3*": [76, 76, 94, 121, 121, 131, 141, 146, 146, 188, 210, 210, 229, 233, 233, 317, 324, 324], "ζ = 1/2": [72, 73, 80, 82, 106, 108, 148, 152, 157, 164, 180, 212, 216, 221, 224, 270, 367, 368]}, "(0, 0, ζ)": {"ζ = 0": [0, 0, 0, 58, 58, 72, 72, 140, 140, 143, 166, 209, 209, 220, 220, 407, 414, 427], "ζ = 1/8*": [12, 12, 22, 56, 56, 73, 73, 136, 142, 142, 171, 203, 203, 224, 224, 406, 415, 427], "ζ = 1/4*": [24, 24, 43, 53, 53, 74, 74, 121, 147, 147, 178, 193, 193, 229, 229, 404, 417, 426], "ζ = 3/8*": [33, 33, 48, 48, 64, 75, 75, 105, 154, 154, 182, 183, 183, 232, 232, 403, 420, 425], "ζ = 1/2": [40, 40, 44, 44, 75, 75, 79, 91, 158, 158, 177, 177, 184, 234, 234, 403, 421, 425]}}, "density_of_states": {"bin_width_cm-1": 25, "percent_of_modes": [0, 2, 11, 13, 9, 10, 9, 10, 12, 7, 1, 2, 2, 3, 3, 4, 2, 0]}, "mean_frequency_cm-1": 178, "mean_frequency_by_element_cm-1": {"Ba": 98, "Sr": 129, "O": 248}, "debye_temperature_of_the_mean_frequency_K": 342, "widest_gap_cm-1": 0, "zero_point_energy_meV_per_atom": 33.1, "vibrational_free_energy_meV_per_atom": {"50 K": 33, "100 K": 29, "200 K": 10, "298 K": -20, "600 K": -153, "1000 K": -389}, "vibrational_entropy_J_per_K_mol_atoms": {"50 K": 3.7, "100 K": 11.5, "200 K": 24.4, "298 K": 33.3, "600 K": 50.1, "1000 K": 62.6}, "isochoric_heat_capacity_J_per_K_mol_atoms": {"50 K": 7.3, "100 K": 15.3, "200 K": 21.3, "298 K": 23.1, "600 K": 24.5, "1000 K": 24.8}, "isochoric_specific_heat_at_298_K_J_per_g_K": 0.339, "mean_on_site_force_constant_N_per_m": {"Ba": 93, "Sr": 98, "O": 64}, "rms_displacement_along_one_axis_at_298_K_Å": {"Ba": 0.092, "Sr": 0.088, "O": 0.106}, "rms_displacement_along_one_axis_at_0_K_Å": {"Ba": 0.038, "Sr": 0.041, "O": 0.069}, "rms_displacement_by_axis_at_298_K_Å": {"Ba": {"c": 0.094, "perpendicular to c": 0.091}, "Sr": {"c": 0.084, "perpendicular to c": 0.09}, "O": {"c": 0.106, "perpendicular to c": 0.106}}}, "ground_state": {"method": "r²SCAN", "program": "dft", "energy_above_hull_meV_per_atom": 21, "magnetic_order": "none"}, "notes_on_the_results": {"notes": ["The zone's boundary is listed only where a wave doubles the cell. The softest mode there has 97% of its kinetic energy on Ba, and moves the atoms mostly perpendicular to c. Ba moves furthest.", "The spectrum has no gap wider than 6 cm⁻¹."]}, "run_times": {"this_property": ["r²SCAN single point, 26 runs: from 10 s (6 atoms, 192 k-points) to 31 s (12 atoms, 96 k-points) on 4 vCPUs (AMD EPYC), summing to 11 min.", "r²SCAN single point, 22 runs (24 atoms, 48 k-points): 15 to 23 s each on 16 vCPUs (AMD EPYC), summing to 6.8 min.", "r²SCAN DFPT permittivity and Born charges with their ground state (6 atoms, 144 k-points, further k-points of its own for the field's response): 22 s on 4 vCPUs (AMD EPYC).", "phonopy, phonon spectrum and thermal properties from given force constants (6 atoms): 2 s on 4 vCPUs (Intel Xeon).", "phonopy, phonon density of states from given force constants (6 atoms): 2 s on 4 vCPUs (Intel Xeon).", "phonopy, phonon dispersion from given force constants (6 atoms): 1 s on 4 vCPUs (Intel Xeon).", "Together these used 2.6 vCPU-hours."]}}